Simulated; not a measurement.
{"formula": "BeP2", "space_group": "C2/c", "property": "point defect", "of": {"defect": "S on P's site", "site": ["P", "8f", 0.1659, 0.064, 0.9158]}, "method": {"name": "HSE06 supercell at one k-point, with the atoms held where r²SCAN left them after a search in PBEsol, and corrected for its size", "program": "VASP 6.6.1, with our DFT code for the band gap and the permittivities, and pydefect 0.10.1 for the correction", "known_error": "Twenty donors' levels were 0.13 eV from measured ones on average, but the eight deeper than 0.1 eV were 0.3 off and the worst 1.2."}, "notes": ["Charges from +1 to −1 were calculated, in a supercell of 72 atoms whose images lie 10.0 Å apart. There, at one mean-value k-point, away from Γ, VASP relaxed eleven defect structures with PBEsol, and then, with r²SCAN, the best at each charge that the defect held. A relaxation stops, often at its first step in the second functional, once it is predicted to gain under 4 meV more in the first or 8 meV in the second, and that gain is counted. One that runs out of steps may have up to 50 meV left. The size correction (after Kumagai and Oba) uses a static permittivity of 9.2 to 9.4 by axis. Of three sites it is on the one that is lowest at a charge of +1, by 0.13 and 0.19 eV in PBEsol. Its other charges were started only there, and on another site its levels may differ. Of the five sites that P has, only three were calculated.", "Only the nearest neighbours are listed, so longer bonds may be left out."], "caution": "Some of these results are doubtful; see the notes after them.", "structure": {"cell": {"a": 10.041, "b": 10.04, "c": 7.923, "beta": 108.42}, "sites": [["Be", "8f", 0.0835, 0.1864, 0.0765], ["Be", "8f", 0.1703, 0.4394, 0.4269], ["P", "4e", 0, 0.067, 0.25], ["P", "4e", 0, 0.5578, 0.25], ["P", "8f", 0.0807, 0.312, 0.5796], ["P", "8f", 0.1659, 0.064, 0.9158], ["P", "8f", 0.2462, 0.3122, 0.2531]], "relaxed_in": "r²SCAN", "starting_structure": "a calculated one from the Materials Project"}, "values": {"host_band_gap_eV": 1.55, "stable_charges": [1, 0], "further_charges_may_be_stable": true, "transition_levels": [{"charges": "+1/0", "above_valence_band_eV": 0.99, "below_conduction_band_eV": 0.56}]}, "ground_state": {"method": "r²SCAN", "program": "our DFT code", "energy_above_hull_meV_per_atom": 0, "magnetic_order": "none"}, "notes_on_the_results": {"notes": ["VASP then ran HSE06 on three of the defect's structures and on the perfect cell, with the atoms held. Those are the states that were stable in r²SCAN or might become so, and the hybrid hasn't tested any other charge. The valence-band top is the perfect cell's highest level, moved by r²SCAN's step from its k-point to the true top, and the gap of 1.5 eV is HSE06's by our DFT code.", "A charge of −1 isn't counted, since its last carriers may belong to the host, and stay near the defect only in so small a cell. But it may be a real state of the defect.", "As the Fermi level rises through the gap, the defect's charge seems to go from +1 to 0, then −1. (+1/0) lies 0.99 eV above the valence-band top and 0.56 eV below the conduction-band bottom. (0/−1) isn't settled, and came out 1.42 eV above the valence-band top and 0.13 eV below the conduction-band bottom.", "Counting from the valence-band top, the study from r²SCAN's energies, in the same gap, has (+1/0) at 0.95 eV.", "At a charge of +1, it has 2 Be at 2.15 Å and 2 P at 2.23 Å, where P had 2 Be at 2.12 Å and 2 P at 2.20 Å. At a charge of 0, with one unpaired electron and 51% of the atoms' spin on one P, it has 2 Be at 2.10 Å and 1 P at 2.18 Å, where P had 2 Be at 2.12 Å and 2 P at 2.20 Å. At a charge of −1, it has 2 Be at 2.08 Å and 1 P at 2.15 Å, where P had 2 Be at 2.12 Å and 2 P at 2.20 Å.", "The remaining notes are on the crystal's structure and ground state.", "At its size, the gap in r²SCAN is typically 20 to 40% too narrow, by our tests, and can be under half the real one."]}, "run_times": {"this_property": ["Our DFT code, r²SCAN single point (24 atoms, 32 k-points): 19 s on 4 vCPUs (Intel Xeon).", "Our DFT code, HSE06 single point with band energies (24 atoms, 45 k-points, bands at 4 k-points): 2.4 min on 16 vCPUs (AMD EPYC).", "Our DFT code, r²SCAN single point with band energies (24 atoms, 48 k-points, bands at 4 k-points): 22 s on 4 vCPUs (Intel Xeon).", "Our DFT code, r²SCAN DFPT Γ-point phonons, permittivity and Born charges with their ground state (24 atoms, 60 k-points, further k-points of its own for the field's response): 52 s on 16 vCPUs (AMD EPYC).", "pydefect, finite-size charge corrections, 12 runs: 2 to 3 s each on 4 vCPUs (AMD EPYC), summing to 27 s.", "Its runs, timed or not, include those on the perfect crystal, and the semilocal search for the defect's structures."]}}